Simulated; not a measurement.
{"formula": "MgZnSe2", "space_group": "I-42d", "property": "point defect", "of": {"defect": "Mg on Zn's site"}, "method": {"name": "HSE06 supercell at one k-point, with the atoms held where r²SCAN+rVV10 left them after a search in PBEsol, and corrected for its size", "program": "VASP 6.6.1, with our DFT code for the band gap and the permittivities, and pydefect 0.10.1 for the correction", "known_error": "This sort of defect wasn't checked systematically, but donors' levels deeper than 0.1 eV were 0.3 eV from measured ones on average, and anion vacancies' 0.5 eV."}, "notes": ["Charges from +2 to −2 were calculated, in a supercell of 48 atoms whose images lie 10.8 Å apart. There, at one mean-value k-point, away from Γ, VASP relaxed twelve defect structures with PBEsol, and then, with r²SCAN+rVV10, the best at each charge that the defect held. A relaxation stops, often at its first step in the second functional, once it is predicted to gain under 4 meV more in the first or 8 meV in the second, and that gain is counted. One that runs out of steps may have up to 50 meV left. The size correction (after Kumagai and Oba) uses a static permittivity of 7.8 to 7.9 by axis.", "VASP then ran HSE06 on one of the defect's structures and on the perfect cell, with the atoms held. Those are the states that were stable in r²SCAN or might become so, and the hybrid hasn't tested any other charge. The valence-band top is the perfect cell's highest level, moved by r²SCAN's step from its k-point to the true top, and the gap of 3.1 eV is HSE06's by our DFT code.", "An electron that might trap itself beside it wasn't sought. Only the nearest neighbours are listed, so longer bonds may be left out.", "The remaining notes are on the crystal's structure and ground state.", "The gap in r²SCAN+rVV10 is typically 20 to 30% too narrow, by our tests."], "caution": "Some of these results are doubtful; see the notes after them.", "structure": {"cell": {"a": 5.8, "c": 11.514}, "sites": [["Mg", "4a", 0, 0, 0], ["Zn", "4b", 0, 0, 0.5], ["Se", "8d", 0.2657, 0.25, 0.125]], "relaxed_in": "r²SCAN+rVV10", "starting_structure": "a calculated one from the Alexandria database"}, "values": {"host_band_gap_eV": 3.06, "stable_charges": [0], "transition_levels": []}, "ground_state": {"method": "r²SCAN+rVV10", "program": "our DFT code", "energy_above_hull_meV_per_atom": 25, "magnetic_order": "none"}, "notes_on_the_results": {"notes": ["The defect is neutral at every Fermi level, with no level found in the gap. No positive state was found to be stable in the gap. No negative state was found to be stable in the gap.", "Counting from the valence-band top, the study from r²SCAN+rVV10's energies, in the same gap, has no level in the gap.", "At a charge of 0, it has 4 Se at 2.55 Å, where Zn had 4 Se at 2.45 Å.", "HSE06 often makes so wide a gap too narrow, by a few tenths of an eV or, in the widest, by over 2 eV, so levels may lie further from one edge or both than is given, and one just inside the true gap may be missed.", "Another form of this crystal is 1 meV per atom lower, so this one may be unstable to a distortion that this supercell can't hold."]}, "run_times": {"this_property": ["Our DFT code, r²SCAN single point, 2 runs (8 atoms): 7 s (75 k-points) and 12 s (200 k-points) on 4 vCPUs (AMD EPYC).", "Our DFT code, r²SCAN single point with band energies, 3 runs (8 atoms): from 9 s (75 k-points, bands at 3 k-points) to 16 s (75 k-points, bands at 49 k-points) on 4 vCPUs (AMD EPYC), summing to 34 s.", "Our DFT code, HSE06 single point (8 atoms, 75 k-points): 32 s on 16 vCPUs (AMD EPYC).", "Our DFT code, r²SCAN DFPT Γ-point phonons, permittivity and Born charges with their ground state (8 atoms, 75 k-points, further k-points of its own for the field's response): 28 s on 16 vCPUs (AMD EPYC).", "pydefect, finite-size charge corrections, 14 runs: 3 to 4 s each on 4 vCPUs (AMD EPYC), summing to 48 s.", "Its runs, timed or not, include those on the perfect crystal, and the semilocal search for the defect's structures."]}}